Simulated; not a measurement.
{"formula": "Zn8TeSe7", "space_group": "F-43m", "property": "surface energy and band edges", "of": {"face": "(3 3 1)", "terminations": ["4 Zn, with 4 Se at 0.35 Å beneath it as cut", "TeSe3, with Zn at 0.24 Å beneath it as cut"]}, "method": {"name": "r²SCAN on a slab", "program": "dft"}, "notes": ["The cut breaks 7.7 Zn–Se (2.45 to 2.48 Å) and 0.7 Zn–Te (2.58 Å) bonds per nm², for the two new faces together.", "The slab's two sides differ, so its energy and stress are their means, and any pair of numbers is in the order of the terminations.", "The slab is bare and stoichiometric. A learned potential (PET-OMat) chose its cut.", "The values leave out spin–orbit coupling.", "The remaining notes are on the crystal's structure and ground state.", "The gap in r²SCAN is typically 20 to 30% too narrow, by our tests.", "With spin–orbit coupling a gap in r²SCAN is usually too narrow, so it needn't be nearer the real one than the gap without."], "caution": "Some of these results are doubtful; see the notes after them.", "structure": {"cell": {"a": 11.449}, "sites": [["Zn", "16e", 0.1299, 0.1299, 0.1299], ["Zn", "16e", 0.6247, 0.6247, 0.6247], ["Te", "4a", 0, 0, 0], ["Se", "4b", 0.5, 0.5, 0.5], ["Se", "24g", 0.5005, 0.25, 0.25]], "relaxed_in": "r²SCAN", "starting_structure": "an ordered model of a disordered alloy, made by putting other elements into a structure from the Materials Project or the Crystallography Open Database and relaxing it with the learned potential PET-OMat", "slab": {"atoms": 96, "thickness_A": 15.8, "surface_cell": {"a": 8.1, "b": 18.1, "gamma": 77.1}}}, "values": {"mean_surface_energy_J_per_m2": null, "ionisation_energy_eV": null, "electron_affinity_eV": null}, "ground_state": {"method": "r²SCAN", "program": "dft", "energy_above_hull_meV_per_atom": 13, "magnetic_order": "none"}, "notes_on_the_results": {"notes": ["As cut, the slab seems to have an electric field inside, from a polar cut or from charge that passes between its sides, and it wasn't relaxed. Another termination of this face needn't have one. Such a field tilts a slab's levels, and makes its energy depend on its thickness. So its figures are unreliable, and none is given as a value."], "on_the_method": {"known_error": "None applies, since it gives no value."}}, "run_times": {"this_property": ["The learned potential PET-OMat, first guess at the structure, which DFT may not use (16 atoms): 8 s on 4 vCPUs (Intel Xeon).", "The learned potential PET-OMat, screening and relaxations of candidate slabs, 3 runs (at most 128 atoms): from 39 s to 4.2 min (both of those: 1 face) on 16 vCPUs, summing to 8.4 min.", "r²SCAN single point, 12 runs: from 19 s (32 atoms, 9 k-points, cell with vacuum) to 6.6 min (96 atoms, 21 k-points, cell with vacuum) on 16 vCPUs (AMD EPYC), summing to 24 min.", "r²SCAN single point, 4 runs: from 15 s (16 atoms, 36 k-points) to 52 s (16 atoms, 90 k-points) on 4 vCPUs (AMD EPYC), summing to 2.0 min.", "r²SCAN relaxation in a fixed cell, 4 runs (4 k-points, cell with vacuum): from 23 s (32 atoms, 4 steps) to 43 s (80 atoms, 4 steps) on 16 vCPUs (AMD EPYC), summing to 2.1 min.", "r²SCAN single point with band energies, 2 runs (cell with vacuum): 80 s (48 atoms, 9 k-points, bands at 16 k-points) and 2.5 min (80 atoms, 6 k-points, bands at 14 k-points) on 16 vCPUs (AMD EPYC).", "r²SCAN single point with band energies (16 atoms, 3×3×3 k-mesh, bands at 1 k-point): 12 s on 4 vCPUs (AMD EPYC).", "HSE06 single point (16 atoms, 3×3×3 k-mesh): 24 s on 16 vCPUs (AMD EPYC).", "HSE06 single point, 2 runs (4 k-points, cell with vacuum): 13 min (32 atoms) and 48 min (48 atoms) on 16 vCPUs (AMD EPYC).", "Together these used 27 vCPU-hours.", "These runs were for 4 cuts of its faces together."]}}